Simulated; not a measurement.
{"material": "amorphous Al₄₅W₃₂Hf₂₃ oxide", "family": "optical oxide films and glasses", "design": {"base": "Al", "second": "Hf", "second_percent": 23, "third": "W", "third_percent": 32, "fourth": null, "fourth_percent": 0}, "nominal_atomic_percent": {"Al": 14.54, "Hf": 7.43, "O": 67.69, "W": 10.34}, "method": "One cell of this glass, which learned potentials quenched from the melt and DFT then relaxed. One cell's values scatter about the glass's. Springs kept the hot anions from pairing. So fast a quench leaves more disorder than a real glass has, and the composition may really crystallise or unmix. VASP then calculated the cells in r²SCAN+rVV10 at one k-point, without spin. A cell counts as relaxed if no force is over 0.15 eV/Å. A learned potential proposes how the ions follow a strain or a field, and directions in which it slides are pinned. That can leave one cell's modulus a fifth too high. The moduli are Voigt's averages, an upper bound. Neighbours are counted within 1.32 times the cation's usual distance to its three nearest anions, and their means are over the cations. The mean bond length averages each kind of bond's median. The formation energy is from the elements' crystals and molecules, whose runs had their own cutoff and k-meshes, with no correction. The electrons' responses are plain r²SCAN's. The spectrum is of independent electrons on a finer mesh, with the empty bands raised by HSE06's shift. Tauc's line is fitted where α is 30,000 to 200,000 per cm, and no gap is given where it ends well below the cells' lowest transitions. The index is at 633 nm, from ε∞ in a finite field, with that spectrum's dispersion.", "check_against_measurements": {"summary": "Against measurements on dense films and bulk glasses of oxides and oxynitrides, this method's mean error, and its root-mean-square error in a change, were: density 1% low and 5% (45 cases); Young's modulus 18% low and 21% (29 cases); index 1% high and 3% (34 cases); dielectric constant κ 3% low and 37% (76 cases); Tauc gap 13% low and 23% (31 cases, and 1 with no value). Over amorphous materials of all sorts, they were 1% high and 2% for 50 bond lengths, and 1% high and 13% for 53 coordination numbers. No formation energy or thermal conductivity was compared.", "properties": {"density": {"bar": "met", "least_change_taken_as_resolved": "12%"}, "Young's modulus": {"bar": "missed, with an error in a change of 21% (23% among films), against a bar of 11% and 64% for predicting no change", "least_change_taken_as_resolved": "26%"}, "refractive index": {"bar": "missed, with an error in a change of 4.1% among films, against a bar of 3.5% and 19% for predicting no change", "least_change_taken_as_resolved": "7%"}, "dielectric constant κ": {"bar": "missed, with an error in a change of 37% (45% among films), against a bar of 15% and 90% for predicting no change", "least_change_taken_as_resolved": "57%"}, "Tauc gap": {"bar": "missed, with an error in a change of 23%, against a bar of 9% and 39% for predicting no change", "least_change_taken_as_resolved": "26%"}, "mean bond length": {"bar": "missed, with an error in a change of 2.7% among films, against a bar of 2% and 22% for predicting no change", "least_change_taken_as_resolved": "4%"}, "mean coordination number": {"bar": "missed, with an error in a change of 13% (15% among films), against a bar of 10% and 69% for predicting no change", "least_change_taken_as_resolved": "17%"}}}, "atoms_in_the_cell": {"Al": 14, "Hf": 7, "O": 65, "W": 10}, "density_g_per_cm3": 5.787, "youngs_modulus_gpa": 82.333, "mean_coordination": 4.935, "mean_bond_length_angstrom": 1.875, "formation_energy_ev_per_atom": -2.894, "static_dielectric_constant": 11.164, "refractive_index": 1.874, "tauc_gap_ev": 4.237, "bulk_modulus_gpa": 65.524, "shear_modulus_gpa": 31.898, "electronic_dielectric_constant": 3.383, "hse06_gap_between_levels_at_gamma_ev": 3.926, "failures": [], "structure_from_the_learned_potential": {"cubic_cell_side_angstrom": 11.2, "positions_angstrom": {"Al": [[9.964, 9.479, 6.101], [6.085, 0.516, 2.422], [7.035, 1.656, 10.754], [6.151, 5.473, 5.743], [7.232, 1.795, 7.572], [6.282, 5.59, 2.717], [2.991, 5.993, 10.788], [6.435, 10.61, 8.508], [5.187, 6.851, 8.852], [1.04, 9.389, 3.91], [11.0, 6.448, 10.298], [1.719, 9.826, 6.953], [4.22, 0.844, 7.079], [9.552, 9.345, 0.994]], "Hf": [[8.117, 6.477, 11.127], [1.803, 3.31, 11.117], [9.702, 2.939, 5.188], [8.794, 6.377, 5.129], [8.224, 7.564, 8.089], [3.554, 7.878, 5.963], [3.436, 9.205, 9.103]], "O": [[8.286, 2.274, 6.289], [1.621, 10.363, 2.527], [2.097, 9.333, 5.271], [9.636, 3.267, 8.821], [4.992, 10.316, 9.41], [0.929, 5.399, 2.531], [10.993, 8.336, 1.36], [7.476, 6.11, 6.739], [8.285, 2.797, 0.196], [2.864, 6.401, 4.193], [9.434, 6.416, 9.427], [9.945, 4.862, 5.444], [9.349, 3.397, 3.041], [1.299, 5.509, 10.551], [6.187, 9.982, 3.0], [5.957, 0.583, 7.162], [2.617, 3.762, 1.616], [7.622, 0.851, 3.49], [7.169, 5.369, 4.251], [4.679, 8.044, 7.688], [4.23, 0.127, 1.958], [6.43, 3.274, 8.086], [3.914, 2.284, 8.18], [3.222, 10.685, 7.336], [0.723, 7.697, 3.579], [2.768, 3.647, 4.137], [5.638, 7.278, 2.695], [7.121, 5.433, 1.234], [4.761, 4.697, 3.06], [10.686, 9.831, 4.522], [3.225, 6.298, 1.345], [9.035, 9.938, 2.542], [7.538, 8.161, 4.64], [6.813, 6.796, 9.522], [9.518, 7.799, 6.4], [11.109, 3.304, 0.592], [6.701, 0.632, 0.844], [5.333, 3.902, 5.643], [10.536, 0.611, 8.9], [9.487, 9.08, 8.714], [10.388, 10.331, 10.986], [8.599, 10.535, 5.576], [7.403, 0.876, 9.16], [5.311, 2.031, 3.212], [1.585, 10.216, 9.109], [9.413, 6.663, 3.186], [2.255, 8.226, 7.535], [2.125, 1.267, 0.358], [1.235, 2.783, 9.184], [3.858, 7.26, 9.979], [3.895, 1.594, 5.507], [7.155, 9.159, 7.938], [9.905, 1.031, 1.663], [5.149, 6.811, 5.321], [11.151, 2.411, 6.546], [8.306, 8.3, 0.415], [10.138, 6.057, 0.648], [10.298, 1.214, 4.225], [0.349, 8.099, 9.915], [4.834, 5.24, 8.226], [3.531, 4.321, 10.274], [5.646, 2.778, 10.458], [2.974, 9.672, 0.053], [0.006, 10.02, 7.199], [4.666, 9.264, 5.022]], "W": [[10.935, 2.251, 8.344], [5.956, 8.51, 3.964], [4.884, 3.54, 9.004], [2.701, 10.971, 1.201], [4.39, 2.941, 4.441], [2.91, 5.262, 2.801], [9.619, 2.696, 1.404], [10.956, 6.798, 2.336], [9.087, 11.118, 3.918], [10.994, 9.776, 9.37]]}}, "structure_relaxed_by_dft": {"cubic_cell_side_angstrom": 10.894, "positions_angstrom": {"Al": [[9.364, 9.37, 6.005], [5.948, 0.498, 2.419], [6.952, 1.752, 10.514], [5.914, 5.321, 6.021], [7.231, 1.684, 7.367], [6.162, 5.253, 3.0], [2.941, 6.086, 10.547], [6.541, 10.137, 8.341], [5.278, 6.902, 8.576], [0.828, 9.115, 3.621], [10.576, 6.719, 9.96], [1.504, 9.674, 6.577], [4.258, 0.679, 7.425], [8.779, 8.687, 0.748]], "Hf": [[7.627, 5.58, 0.057], [2.25, 3.026, 10.647], [9.706, 2.825, 4.901], [8.654, 6.164, 5.165], [8.325, 7.403, 8.061], [3.322, 7.61, 5.723], [3.222, 9.016, 8.787]], "O": [[8.571, 2.127, 6.339], [1.385, 10.263, 2.361], [1.898, 9.063, 4.984], [9.971, 3.885, 8.214], [4.767, 10.35, 8.832], [0.826, 5.04, 2.634], [10.258, 7.63, 0.609], [7.384, 6.042, 6.865], [8.263, 2.982, 10.833], [2.659, 6.179, 4.261], [9.016, 6.058, 9.396], [9.919, 4.718, 5.316], [9.441, 3.34, 2.871], [1.228, 6.062, 10.307], [6.313, 9.728, 3.068], [6.021, 0.443, 6.924], [2.698, 3.585, 1.565], [7.569, 1.099, 3.163], [7.036, 5.086, 4.52], [4.426, 8.018, 7.393], [4.196, 10.649, 2.05], [6.593, 3.296, 7.835], [4.171, 2.355, 8.256], [2.741, 10.605, 7.389], [0.802, 7.64, 2.708], [2.541, 3.396, 4.153], [5.734, 6.976, 2.68], [6.956, 4.69, 1.629], [4.583, 4.502, 3.227], [10.196, 9.361, 4.387], [3.147, 6.142, 1.454], [8.888, 9.59, 2.206], [7.394, 7.95, 4.842], [6.119, 5.568, 9.585], [9.446, 7.608, 6.353], [0.342, 3.174, 0.268], [6.423, 0.681, 0.798], [5.178, 3.695, 5.637], [10.017, 1.019, 8.725], [8.438, 9.605, 7.726], [9.122, 9.873, 10.371], [8.17, 10.426, 5.193], [7.273, 0.872, 9.002], [5.032, 1.781, 3.327], [0.991, 9.983, 9.388], [9.25, 6.564, 3.213], [1.975, 8.141, 7.346], [2.56, 1.08, 0.133], [1.497, 2.636, 8.728], [3.904, 7.23, 9.68], [3.75, 1.409, 5.771], [6.584, 8.249, 8.667], [9.774, 1.162, 1.305], [5.079, 6.668, 5.214], [0.396, 2.384, 6.123], [7.593, 7.465, 0.508], [9.643, 5.181, 0.881], [10.221, 1.042, 3.935], [10.265, 8.077, 8.812], [4.851, 5.356, 7.572], [3.476, 4.485, 9.886], [5.716, 3.045, 10.331], [2.873, 9.142, 0.059], [10.745, 10.09, 6.936], [4.383, 8.992, 4.702]], "W": [[10.838, 2.457, 7.878], [5.878, 8.223, 3.965], [5.138, 3.814, 8.798], [2.709, 10.506, 1.161], [4.144, 2.672, 4.604], [2.825, 5.017, 2.837], [9.661, 2.873, 1.135], [10.578, 6.334, 2.072], [8.862, 10.815, 3.561], [10.189, 9.999, 8.909]]}}, "run_times": ["melt and quench on the learned potential PET-MAD-S 1.6 (with VASP's single points, to correct its pressure), 6 runs (96 to 99 atoms): 4,297 to 5,980 s each on 4 vCPUs (Intel Xeon).", "r²SCAN+rVV10 relaxation in VASP, 6 runs (96 to 99 atoms): 371 to 2,269 s each on 16 vCPUs (AMD EPYC, Intel Xeon).", "r²SCAN response to a field in VASP, 4 runs (96 to 99 atoms): 1,316 to 1,546 s each on 16 vCPUs (AMD EPYC, Intel Xeon).", "r²SCAN+rVV10 force constants in VASP, 4 runs (96 to 99 atoms): 432 to 569 s each on 16 vCPUs (AMD EPYC, Intel Xeon).", "r²SCAN+rVV10 elastic constants in VASP, 6 runs (96 to 99 atoms): 674 to 1,273 s each on 16 vCPUs (AMD EPYC, Intel Xeon).", "HSE06 levels in VASP, 4 runs (96 to 99 atoms): 84 to 241 s each on 16 vCPUs (AMD EPYC, Intel Xeon).", "r²SCAN optical spectrum in VASP, 4 runs (96 to 99 atoms): 439 to 709 s each on 16 vCPUs (AMD EPYC, Intel Xeon)."]}